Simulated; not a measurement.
{"formula": "FeNi2Cu", "space_group": "P4/mmm", "property": "magnetic ground state among collinear orders", "method": {"name": "r²SCAN", "program": "dft", "known_error": "On metals of V to Ni other than oxides and halides in our tests, it told rightly whether a magnet has a net moment or is an antiferromagnet in 82 of 96, made strong magnets' net moments 14% too large on average, and gave moments to 13 of 22 that have no magnetic order. Its competing phases and elements may have used any of our builds. Put on one zero, their energies agreed within 0.13 meV per atom in nine of ten, but about one magnetic run in fifty ended in another state."}, "notes": ["The moments are spins alone, and a site's is that within a sphere whose radius is about 0.4 of its atom's shortest bond.", "Moments that are too large can reverse the polarisation's sign, as they do in iron.", "r²SCAN puts the magnetic metals Cr, Fe and Co too low in energy beside many of their compounds, so one that has been made can seem unstable, most of all where that element is among its competing phases.", "In our tests r²SCAN made most magnetic metals' net moments too large, a few by over half. A weak moment can be several times too large, and even a large one may not be real."], "caution": "Some of these results are doubtful; see the notes after them.", "values": {"magnetic_order": "ferromagnetic", "kind_of_order_is_decided_in_this_method": true, "net_moment_μB_per_formula_unit": 4.01, "magnetisation_T": 1.06, "site_moments_μB": {"Fe": 2.98, "Ni": 0.63}, "spin_polarisation_at_fermi_level_percent": -50, "list_of_orders": [{"order": "parallel spins", "energy_meV_per_magnetic_atom": 0}, {"order": "spins opposed in none of the Fe–Fe pairs at 2.53 Å and half at 6.92 Å", "energy_meV_per_magnetic_atom": 2.6}, {"order": "spins opposed in none of the Fe–Fe pairs at 2.53 Å and all at 6.92 Å", "energy_meV_per_magnetic_atom": 8.9}, {"order": "spins opposed in 1/4 of the Fe–Fe pairs at 2.53 Å and none at 6.92 Å", "energy_meV_per_magnetic_atom": 68}, {"order": "spins opposed in all of the Fe–Fe pairs at 2.53 Å and none at 6.92 Å", "energy_meV_per_magnetic_atom": 92}]}, "structure": {"cell": {"a": 2.525, "c": 6.939}, "sites": [["Fe", "1a", 0, 0, 0], ["Ni", "2h", 0.5, 0.5, 0.2488], ["Cu", "1b", 0, 0, 0.5]], "relaxed_in": "r²SCAN", "starting_structure": "a calculated one from the Alexandria database"}, "ground_state": {"method": "r²SCAN", "program": "dft", "energy_above_hull_meV_per_atom": 70}, "notes_on_the_results": {"notes": ["By their coarse meshes of k-points, the list's energies can be several meV off.", "The polarisation is averaged over about 0.1 eV, and is negative since it favours the minority spin.", "This is the lowest state found from 12 collinear starts. The list's distances and energies, per Fe or Ni atom, are from rougher runs with fewer k-points, on the structure relaxed from parallel spins. With the two compared states relaxed and with the full k-points, the best other state of short period (spins opposed in none of the pairs at 2.53 Å and all at 6.92 Å) lies 10.9 meV per Fe or Ni atom higher. An order that turns over less often, as with two layers up and two down, or unevenly, as with one spin in four, lies closer to parallel spins, at +5.1 meV per Fe or Ni atom with the full k-points, but isn't counted as the best other state. The list leaves out further states, from +92 up."]}}